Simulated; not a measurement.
{"formula": "TlCu(SeO4)(OH)", "space_group": "P2_1/m", "property": "electric field gradients and quadrupole couplings", "method": {"name": "r²SCAN+U (U = 3 eV on Cu)", "program": "dft", "known_error": "In our tests on 74 crystals, none a known magnet or with a U, 83 quadrupole couplings lay typically 10% from the measured ones, but small ones can be far off, and in four salts with nearly degenerate d orbitals Fe's Mössbauer splittings were mostly 1.6 to 3 times too large."}, "notes": ["The gradients are for atoms at rest. Vzz is the tensor's principal value of largest size. A coupling is the size of eQVzz/h, for the isotope's tabulated quadrupole moment Q (Stone, IAEA, INDC(NDS)-0833, 2021). A site's number counts its element's sites in the structure's order.", "Spin–orbit coupling is left out, which can move the gradients at and beside Tl. In our tests it moved some heavy elements' by next to nothing, and Bi's in Bi₂Se₃ by over half.", "We haven't compared a gradient at Tl with measurement, so the known error doesn't cover it.", "The gradients are those of the magnetic state, whose order, uneven filling of the orbitals or slight distortion can give a site a gradient or an asymmetry that the structure's symmetry forbids. Where it makes a site's atoms differ, the largest is given. An NQR line leaves out the hyperfine field of that order, which would split it.", "Our tests had no ²H. Where water or a CH₃, NH₃ or NH₄ group turns, a measured coupling is an average, and can be far smaller.", "The remaining notes are on the crystal's structure and ground state.", "In our tests on ten oxides and oxychlorides of divalent Cu, the gap in r²SCAN with a U missed measured ones by 0.4 eV on average, and was from 1.0 too narrow to 0.4 too wide.", "r²SCAN+U can choose the wrong magnetic order, or give one to a crystal that really has none.", "Where Cu is beyond divalent, the gap and the moments can be false: r²SCAN with a U gave both to LaCuO₃, whose films are paramagnetic metals (Wang et al., arXiv:2504.07369, 2025)."], "caution": "The crystal's structure or ground state is in some doubt; see the notes after the results.", "structure": {"cell": {"a": 4.572, "b": 5.954, "c": 9.089, "beta": 94.18}, "sites": [["Tl", "2e", 0.0938, 0.25, 0.3839], ["Cu", "2a", 0, 0, 0], ["H", "2e", 0.4011, 0.25, 0.1008], ["Se", "2e", 0.4825, 0.25, 0.7724], ["O", "2e", 0.1887, 0.25, 0.1006], ["O", "2e", 0.6577, 0.25, 0.6223], ["O", "2e", 0.7264, 0.25, 0.9233], ["O", "4f", 0.2869, 0.0209, 0.7878]], "relaxed_in": "r²SCAN+U (U = 3 eV on Cu)", "starting_structure": "a measured one from the Crystallography Open Database"}, "values": {"sites": {"Tl": {"Vzz_1e21_V_per_m2": -11.6, "asymmetry": 0.19}, "Cu": {"Vzz_1e21_V_per_m2": -17.3, "asymmetry": 0.62, "Vzz_axis": "at 88° to its shortest bond (to O)", "isotope": "63Cu", "quadrupole_coupling_size_MHz": 92.0, "highest_NQR_line_MHz": 48.8}, "H": {"Vzz_1e21_V_per_m2": 3.97, "asymmetry": 0.03, "isotope": "2H", "quadrupole_coupling_size_MHz": 0.275, "highest_NQR_line_MHz": 0.208}, "Se": {"Vzz_1e21_V_per_m2": 6.92, "asymmetry": 0.31}, "O1": {"Vzz_1e21_V_per_m2": 9.18, "asymmetry": 0.68, "isotope": "17O", "quadrupole_coupling_size_MHz": 5.68, "highest_NQR_line_MHz": 1.59}, "O2": {"Vzz_1e21_V_per_m2": 17.7, "asymmetry": 0.0, "isotope": "17O", "quadrupole_coupling_size_MHz": 10.9, "highest_NQR_line_MHz": 3.28}, "O3": {"Vzz_1e21_V_per_m2": 15.7, "asymmetry": 0.43, "isotope": "17O", "quadrupole_coupling_size_MHz": 9.72, "highest_NQR_line_MHz": 2.82}, "O4": {"Vzz_1e21_V_per_m2": 17.4, "asymmetry": 0.08, "isotope": "17O", "quadrupole_coupling_size_MHz": 10.8, "highest_NQR_line_MHz": 3.23}}}, "ground_state": {"method": "r²SCAN+U", "program": "dft", "energy_above_hull_meV_per_atom": 0, "magnetic_order": "antiferromagnetic"}, "notes_on_the_results": {"notes": ["By Löwdin's projections, Cu's d orbitals hold 9.23 electrons, and dxy + dx²−y² − (dxz + dyz)/2 − dz² is −0.65, with z along the axis of Vzz. These counts move charge from anions to cations, so they compare only between sites with like neighbours, and to about 0.03 electron. A positive imbalance makes Vzz more positive, but uneven p orbitals, which aren't counted, often outweigh it.", "The remaining notes are on the crystal's structure and ground state.", "The electrons with a U may settle in several states, and this is the lowest that a search found in this cell."]}, "run_times": {"this_property": ["r²SCAN+U single point with electric field gradients (18 atoms, 144 k-points, spin-polarised): 41 s on 16 vCPUs (AMD EPYC).", "r²SCAN+U single point (18 atoms, 144 k-points, spin-polarised): 44 s on 16 vCPUs (AMD EPYC).", "Together these used 23 vCPU-minutes."]}}